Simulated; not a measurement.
{"formula": "MnSb2O6", "space_group": "C2/m", "property": "band gap", "method": {"name": "HSE06, without phonons or spin–orbit coupling", "program": "dft", "known_error": "In our tests on eight chalcogenides of divalent manganese, HSE06 missed the measured gap by 0.3 eV on average, and was about 1 eV too narrow in the one oxide."}, "notes": ["Whether the gap is direct is judged in the zone of the magnetic cell, which is twice as large as the crystal's primitive cell and folds its bands.", "HSE06 can hold up moments and open a false gap in a compound that is really a metal, as many with one d electron or a mixed valence are.", "HSE06 with spin–orbit coupling isn't set up here for magnets.", "Spin–orbit coupling, which is left out, may change this gap.", "The remaining notes are on the crystal's structure and ground state.", "r²SCAN+U can choose the wrong magnetic order, or give one to a crystal that really has none."], "caution": "The crystal's structure or ground state is in some doubt; see the notes after the results.", "structure": {"cell": {"a": 9.112, "b": 6.824, "c": 7.331, "beta": 110.65}, "sites": [["Mn", "4i", 0.3405, 0, 0.343], ["Sb", "2a", 0, 0, 0], ["Sb", "2c", 0, 0, 0.5], ["Sb", "4i", 0.3276, 0, 0.8224], ["O", "4g", 0, 0.3065, 0], ["O", "4i", 0.0927, 0, 0.2861], ["O", "4i", 0.2246, 0, 0.0223], ["O", "4i", 0.4336, 0, 0.6434], ["O", "8j", 0.1632, 0.1872, 0.659]], "relaxed_in": "r²SCAN+U (U = 1.7 eV on Mn)", "starting_structure": "a calculated one from the Materials Project"}, "values": {"band_gap_eV": 0.06, "gap_type": "indirect, but nearly direct", "least_direct_gap_eV": 0.08, "band_gap_with_spin_orbit_eV": null, "sizes_of_the_largest_moments_within_atomic_spheres_μB": {"Mn": 4.08}}, "measured": ["Measured on Mn(SbO3)2 (P321): band gap 1.78 eV (nanostructure, photoacoustic spectroscopy).", "Measured on Mn(SbO3)2 (P321): ordered moment 4.12 μB (for Mn, 6 K, neutron powder diffraction).", "Measured on MnSb2O6 (trigonal chiral P321): ordered moment 4.6 μB (for Mn, 2.6 K, neutron powder diffraction)."], "ground_state": {"method": "r²SCAN+U", "program": "dft", "energy_above_hull_meV_per_atom": 60, "band_gap_eV": 0.0, "band_gap_with_spin_orbit_eV": 0.0, "magnetic_order": "antiferromagnetic"}, "notes_on_the_results": {"notes": ["The remaining notes are on the crystal's structure and ground state.", "The crystal lies 60 meV per atom above another structure of this formula, a measured one (COD 1530956) in space group P321.", "The crystal comes out as a metal with its U, which suits insulators: a U favours moments, and an order of charges or orbitals that would open a gap can be missed."]}, "run_times": {"this_property": ["HSE06 single point with band energies, 4 runs (36 atoms, 45 k-points, spin-polarised): from 77 s (bands at 7 k-points) to 2.3 min (bands at 10 k-points) on 32 vCPUs (AMD EPYC), summing to 7.5 min.", "PBEsol+U single point, 2 runs (36 atoms, 6 k-points, spin-polarised): 10 to 16 s each on 4 vCPUs (AMD EPYC).", "PBEsol+U search for the lowest filling of the orbitals (36 atoms, 6 k-points, spin-polarised, light settings): 39 s on 4 vCPUs (AMD EPYC).", "Together these used 4.1 vCPU-hours."]}}